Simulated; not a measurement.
{"formula": "Mg2NiWO6", "space_group": "P2_1/c", "property": "altermagnetism and spin splitting", "method": {"name": "r²SCAN+U (U = 2.4 eV on Ni and 3 eV on W)", "program": "dft", "known_error": "Its classing of a given order agreed with a second analysis for all 137 antiferromagnets in our tests, so it is as sure as the calculated order and structure."}, "notes": ["The values leave out spin–orbit coupling.", "The remaining notes are on the crystal's structure and ground state.", "In our tests on oxides of divalent Mn or Ni, the gap in r²SCAN with a U was mostly too narrow, by up to 1.8 eV.", "r²SCAN+U can choose the wrong magnetic order, or give one to a crystal that really has none."], "values": {"is_altermagnet": false, "largest_spin_moment_within_a_sphere_μB": 1.68, "best_other_order_less_best_altermagnet_meV_per_magnetic_atom": -5.7}, "structure": {"cell": {"a": 5.094, "b": 5.28, "c": 9.07, "beta": 123.79}, "sites": [["Mg", "4e", 0.2284, 0.0543, 0.7364], ["Ni", "2a", 0, 0, 0], ["W", "2d", 0.5, 0, 0.5], ["O", "4e", 0.131, 0.1765, 0.4452], ["O", "4e", 0.2504, 0.697, 0.4171], ["O", "4e", 0.3936, 0.0742, 0.2633]], "relaxed_in": "r²SCAN+U (U = 2.4 eV on Ni and 3 eV on W)", "starting_structure": "a calculated one from the Materials Project"}, "ground_state": {"method": "r²SCAN+U", "program": "dft", "energy_above_hull_meV_per_atom": 85, "magnetic_order": "antiferromagnetic"}, "notes_on_the_results": {"notes": ["In the calculated order, spins are opposed in all of the Ni–Ni pairs at 5.09 Å and in all at 5.25 Å. The real crystal's pattern can be another.", "It isn't an altermagnet, since a translation takes one spin's atoms to the other's, which makes the two spins' bands the same at every k-point. Of the orders that were searched, the best altermagnet lies 5.7 meV per Ni higher. That compares the best order of each sort on the structure and k-points of the search's rougher runs, and so leaves out what each gains by relaxing."]}}